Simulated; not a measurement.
{"formula": "CaSe", "space_group": "Fm-3m", "property": "the elastic constants, and the bulk, shear and Young's moduli, in HSE06", "method": {"name": "small strains in HSE06, starting from the crystal as relaxed in HSE06", "program": "dft", "run_in": "HSE06", "as_run": ["The DFT code strained the relaxed crystal in HSE06. Its stresses are corrected for a coarse k-mesh by runs of r²SCAN."], "in_general": "The crystal is relaxed in HSE06, with D3 dispersion if its ground state is in HSE06+D3 or has layers, chains or molecules, and strained slightly along each independent direction, in its magnetic order. Each cell's atoms are relaxed on a coarse k-mesh, and r²SCAN's change of stress on a fine one corrects for that, except in magnetic, correlated or nearly gapless insulators. The moduli are Hill's means at 0 K. The DFT code relaxes the crystal and each strained cell's atoms, and gives the stresses. Our own scripts combine them and fit the constants."}, "notes": ["The DFT code strained the relaxed crystal in HSE06. Its stresses are corrected for a coarse k-mesh by runs of r²SCAN."], "structure": {"cell": {"a": 5.946}, "sites": [["Ca", "4a", 0, 0, 0], ["Se", "4b", 0.5, 0.5, 0.5]], "relaxed_in": "HSE06", "starting_structure": "a measured one from the Crystallography Open Database"}, "values": {"bulk_modulus_in_HSE06_in_GPa": 50, "shear_modulus_in_HSE06_in_GPa": 35, "Young's_modulus_in_HSE06_in_GPa": 85}, "notes_on_the_results": {"notes": ["Elastic constants in GPa (atoms relaxed under strains of about 1%): C₁₁ = 111, C₁₂ = 20.0, C₄₄ = 28.9.", "A polycrystal, by Hill's mean: bulk modulus 50.3 GPa, shear modulus 34.7 GPa, Young's modulus 84.7 GPa, Poisson's ratio 0.22.", "Held at the hybrid's lattice and not its own, and with its atoms relaxed, r²SCAN gives a bulk modulus of 50.8 GPa and a shear modulus of 35.7 GPa."]}, "run_times": {"this_calculation": ["r²SCAN relaxation in a fixed cell for the elastic constants, 3 runs (2 atoms, 7×7×7 k-mesh, 1 step): 2 to 3 s each on 4 vCPUs (Intel Xeon), summing to 8 s.", "HSE06 relaxation in a fixed cell for the elastic constants, 2 runs (2 atoms, 5×5×5 k-mesh, 1 step): 21 to 22 s each on 16 vCPUs (Intel Xeon).", "r²SCAN single point for the elastic constants, 4 runs (2 atoms): from 1 s (5×5×5 k-mesh) to 2 s (7×7×7 k-mesh) on 4 vCPUs (Intel Xeon), summing to 6 s.", "Together these used 12 vCPU-minutes."]}}